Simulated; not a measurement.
{"formula": "CoGa4", "space_group": "Im-3m", "property": "surface energy and work function", "of": {"face": "(1 1 0)", "termination": "half a plane of Ga, with CoGa2 at 1.95 Å beneath it as cut"}, "method": {"name": "r²SCAN on a slab", "program": "dft", "known_error": "In our r²SCAN tests on four faces of Fe and Ni, work functions were 0.25 to 1.0 eV too low, and Fe's mean surface energy matched measurement; other magnets' are untested."}, "notes": ["The slab was started in the crystal's magnetic order, and no other was tried at the face.", "The surface stress is rough: in our test on one face of a metal, it went from 0.8 to 1.9 N/m with the mesh and the thickness.", "The moments are sizes, for each element's outermost atoms, however deep those lie. Each is within a sphere whose radius is about 0.4 of its atom's shortest bond, so a change in that bond at the face changes the value by that alone.", "The cut leaves half of one plane on each side, and a face that ends in a whole plane can have very different values.", "The cut breaks 28.0 Ga–Ga (2.75 Å) and 9.3 Co–Ga (2.38 Å) bonds per nm², for the two new faces together.", "The slab is bare and stoichiometric. A learned potential (PET-OMat) chose its cut and starting positions, from which r²SCAN relaxed it, with its middle held. A reconstruction may have been missed, and no other thickness was tried.", "The remaining notes are on the crystal's structure and ground state.", "r²SCAN puts the magnetic metals Cr, Fe and Co too low in energy beside many of their compounds, so one that has been made can seem unstable, most of all where that element is among its competing phases.", "r²SCAN can give a metal moments that are too large, or that the real one lacks, and can choose the wrong order."], "caution": "Some of these results are doubtful; see the notes after them.", "structure": {"cell": {"a": 5.504}, "sites": [["Co", "2a", 0, 0, 0], ["Ga", "8c", 0.25, 0.25, 0.25]], "relaxed_in": "r²SCAN", "starting_structure": "a guess, made by putting other elements into another crystal's structure, and relaxing or resizing it with learned potentials", "slab": {"atoms": 15, "thickness_A": 11.7, "surface_cell": {"a": 4.77, "b": 4.77, "gamma": 109.5}}}, "values": {"surface_energy_J_per_m2": 0.84, "work_function_eV": 4.18, "tensile_surface_stress_averaged_over_directions_N_per_m": 1.0, "outer_atoms_move_out_from_slab_middle_A": {"Ga": -0.77}, "moment_within_spheres_of_topmost_atoms_μB": {"Co": 0.29}, "their_moment_within_spheres_in_the_crystal_μB": {"Co": 0.93}}, "ground_state": {"method": "r²SCAN", "program": "dft", "energy_above_hull_meV_per_atom": 69, "magnetic_order": "ferromagnetic"}, "notes_on_the_results": {"notes": ["Relaxing forms new Ga–Ga bonds of 2.64 Å in place of severed ones.", "It moves Ga atoms by up to 1.2 Å, so the values are of a face that has rearranged, and may no longer end as it was cut."]}, "run_times": {"this_property": ["The learned potential PET-OMat, first guess at the structure, which DFT may not use (5 atoms): 10 s on 4 vCPUs (AMD EPYC).", "The learned potential PET-OMat, screening and relaxations of candidate slabs, 4 runs (at most 96 atoms): from 64 s (1 face) to 7.1 min (7 faces) on 16 vCPUs (AMD EPYC), summing to 13 min.", "r²SCAN relaxation in a fixed cell, 7 runs (spin-polarised, cell with vacuum): from 23 s (15 atoms, 64 k-points, 4 steps) to 7.1 min (60 atoms, 21 k-points, 7 steps) on 16 vCPUs, summing to 12 min.", "r²SCAN single point, 7 runs (spin-polarised): from 33 s (15 atoms, 144 k-points, cell with vacuum) to 4.6 min (60 atoms, 40 k-points, cell with vacuum) on 16 vCPUs, summing to 10 min.", "r²SCAN single point, 2 runs (5 atoms, spin-polarised): 84 s (2,448 k-points) and 97 s (2,400 k-points) on 4 vCPUs (Intel Xeon).", "Together these used 9.5 vCPU-hours.", "These runs were for 5 cuts of its faces together."]}}